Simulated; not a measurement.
{"formula": "Ni3Pd3S8", "space_group": "R-3m", "property": "band gap", "method": {"name": "HSE06, without phonons or spin–orbit coupling", "program": "dft", "known_error": "In our tests HSE06 left no gap in two magnets that are measured to have one of about 1 eV or more."}, "notes": ["The calculation keeps the crystal's symmetry, so it could miss a gap that needs orbitals or charges to order, or atoms to pair."], "caution": "Some of these results are doubtful; see the notes after them.", "structure": {"cell": {"a": 6.842, "c": 17.102}, "sites": [["Ni", "9d", 0.5, 0, 0.5], ["Pd", "3a", 0, 0, 0], ["Pd", "6c", 0, 0, 0.3727], ["S", "6c", 0, 0, 0.2361], ["S", "18h", 0.1519, 0.8481, 0.0918]], "relaxed_in": "r²SCAN", "starting_structure": "a calculated one from the Alexandria database"}, "values": {"band_gap_eV": 0.0, "sizes_of_the_largest_moments_within_atomic_spheres_μB": {"Ni": 0.98, "Pd": 0.49, "S": 0.15}}, "ground_state": {"method": "r²SCAN", "program": "dft", "energy_above_hull_meV_per_atom": 69, "band_gap_eV": 0.0, "magnetic_order": "ferromagnetic", "kind_of_order_is_decided_in_this_method": false}, "notes_on_the_results": {"notes": ["Neither spin has a gap at the Fermi level in HSE06.", "HSE06's run for the gap ends with other moments than the ground state's: the moment on one Pd goes from 0.08 to 0.49 μB and some moments are opposed to the others.", "The remaining notes are on the crystal's structure and ground state.", "The magnetic order is undecided, since the lowest states are too close to rank with confidence. DFT often gives a metal weak moments that the real one lacks, so this one's may not be real."]}, "run_times": {"this_property": ["HSE06 single point with band energies, 2 runs (14 atoms, 4×4×4 k-mesh, bands at 2 k-points, spin-polarised): 88 s to 1.8 min each on 16 vCPUs (AMD EPYC).", "PBEsol+U single point, 5 runs (14 atoms, 16 k-points, spin-polarised): 7 to 23 s each on 4 vCPUs, summing to 94 s.", "PBEsol+U search for the lowest filling of the orbitals (14 atoms, 16 k-points, spin-polarised, light settings): 32 s on 4 vCPUs (Intel Xeon).", "Together these used 61 vCPU-minutes."]}}